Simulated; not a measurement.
{"film": "amorphous La₂Si₂O₇", "gas": "N₂", "method": "Plane-wave PAW DFT in VASP 6.6.1, at Γ, in fixed periodic cells with one neutral molecule or atom of the gas. The learned potential PET-MAD-S 1.6, with D3, proposed the sites and paths, and chose the optimiser's steps. Any structure here was then relaxed on r²SCAN+rVV10's own forces, with a cutoff of 400 eV and VASP's standard PAW datasets for most non-metals. Those settings also gave the vibrations, and leave multiple bonds such as N₂'s about 1% too long. Energies are single points at those structures, with more accurate datasets and a cutoff of 600 eV, in r²SCAN+rVV10, rev-vdW-DF2, PBE0-D3(BJ) and r²SCAN. The last lacks long-range dispersion, and any of them may prefer another site or path than the first's. Spin is assumed to be absent. Energies have no zero-point or thermal term, unless they say so.", "cells": "The film is modelled by 6 periodic cells, with no surface, which were chosen from 8 for a low energy, a wide gap and few dangling bonds. First the learned potential PET-MAD-S 1.6 quenched them from the melt at a median of about 70 K/ps, with springs to keep hot anions from pairing. r²SCAN, in an earlier build of our DFT code, then aged each by keeping whichever of over 100 local disturbances lowered it, and r²SCAN+rVV10 relaxed it to zero stress. This case tried 5 of them, with their atoms relaxed again in VASP.", "check_against_measurements": "This case has no verdict of its own. r²SCAN+rVV10's medians, with zero-point energy, were compared with measurements by marks that were set beforehand. Plain, melt-quenched amorphous SiO₂ passes, against silica glass. For He, Ne, H₂, O₂, Ar and N₂ the barriers to diffusion are off by 0.11 eV (14%) on average, and the permeabilities, at 200 to 1,000 °C, by a factor of 5. With Kr too, the permeabilities' activation energies are off by 0.16 eV (19%). Ar's barriers are too high, and O₂'s and N₂'s too low. SiO₂ of ordinary density that was built by bond switching is too open: its permeabilities are about 30 times too high, and their activation energies just miss their mark of 25%. A looser set of four barriers to diffusion, whose real films may differ from these cells, is off by 44%, and misses its mark of 35%. He's in amorphous ZrSiO₄ is within 1%, and water's is too low by under 10% in SiO₂ and by about a quarter in porous SiCOH, but H₂'s in hydrogenated carbon is six times too high. Against membranes that probably have pores or defects, with no mark, the activation energies of He and H₂ in SiC:H are six to eight times too high, and in the most methylated SiCOH, He's is about 20% too high and CO₂'s a third of the measured one. So a deposited film may pass a gas far more easily than these cells do.", "known_errors": "These are of the barrier to permeation in r²SCAN+rVV10, with percentages of the values' mean size. A case's cells scatter by 0.42 eV (37%) on average, as a standard deviation, so a median of five is itself rough. In cells of 22 films, nearly all of light elements, eight k-points or single points in a second code (our DFT code) each moved it by under 0.01 eV (under 1%) on average. Relaxing at the final settings moved it by 0.02 eV (1%), mostly through one cell that fell by a fifth. In the learned potential, eight copies of the cell with one molecule lowered it by 0.04 eV (3%) on average, and by up to 0.12 eV, in the 20 that converged. A harder search from another seed gave the same value, to 0.03 eV, in 24 of 28 cells, a lower one in two, a higher one in one, and no path in one. ", "film_alone": {"atoms_in_a_cell": {"La": 20, "O": 70, "Si": 20}, "density_g_per_cm3": 4.71, "median_gap_at_Γ_eV": {"r²SCAN+rVV10": 4.51, "rev-vdW-DF2": 3.98, "PBE0-D3(BJ)": 6.59, "r²SCAN": 4.6}}, "definitions": "A cell's path is the lowest that was found on which the gas can go on without end, in any one direction, through the periodic film. A window is a narrow place between two voids, and a top is a maximum of the energy along a path. The barrier to permeation is the highest top's energy minus the free gas's, and is negative where the whole path lies below that. The barrier to diffusion is that top's energy minus the cell's lowest site's, for a gas that has come to equilibrium among the sites. The gas has to stay whole, with no new covalent bond, though it may bind to a metal's ion, and H₂O, NH₃, HF and H₂ to any cation. Nothing here includes pinholes, cracks, grain boundaries, pores wider than a cell or transport after a reaction, any of which can carry far more in a real film. The potential searched the windows, dropping any hop in which the gas reacts, and it alone shows that a path joins up. DFT converged those of its tops that could be the highest, and their rivals, and then relaxed to both sides of the highest. A ring is a loop of the film's bonds at that top. The gas is followed in straight lines from the top to the minima on both sides, and may cross the smallest ring well before or after the top, which counts only if that ring is still whole. A larger ring is also named if one was found around the gas at the top. A top's lowest vibration is taken for the one along the path, and is left out. The gas's vibrations are harmonic, with the film held. One whose force constant is negative or under 0.05 eV/Å² is listed as soft, and is raised to that wherever it's used. The film's strain energy is that of its atoms as they stand, with the gas taken away, minus the relaxed film's. Two of the film's atoms count as bonded up to 0.33 Å beyond their covalent radii's sum, but not a metal to a metal, Si or Ge, nor two cations that only share an edge. A bond is listed as broken or made only if their distance also changes by more than 0.5 Å.", "cells_with_a_value": 5, "doubts": ["Some of these results are doubtful; see the notes after them."], "median_barrier_to_permeation_eV": {"r²SCAN+rVV10": 2.34, "rev-vdW-DF2": 2.33, "PBE0-D3(BJ)": 2.43, "r²SCAN": 2.7}, "methods_with_dispersion_agree_on_that": {"on_the_sign": true, "spread_eV": 0.1, "as_a_percent_of_r²SCAN+rVV10's": 4}, "median_barrier_to_diffusion_eV": {"r²SCAN+rVV10": 1.94, "rev-vdW-DF2": 1.9, "PBE0-D3(BJ)": 1.95, "r²SCAN": 1.91}, "r²SCAN+rVV10's_medians_with_the_gas's_zero-point_energy_eV": {"permeation": 2.4, "diffusion": 1.95}, "rough_permeability": {"about": "By transition-state theory at each cell's highest top alone: (kT/h) × (q_top/q_gas) × exp(−E/kT) × L²/(3V) ÷ RT. E is the barrier to permeation with no zero-point energy, L the path's repeat and V the cell's volume. q_top is the partition function of the gas's vibrations there, less the lowest, and q_gas the free ideal gas's in a unit volume, both from the bottoms of their wells. Every method takes r²SCAN+rVV10's vibrations. For a dilute gas, the flux through a film is this times the difference in pressure, divided by the thickness. It leaves out other paths and tops, tunnelling, the film's own motion and any change in the film on heating. It's therefore uncertain by a power of ten at best, and by many where the barrier is high, the film is cold or the cells differ.", "median_log10_of_mol_per_m_s_Pa": {"25 °C": {"r²SCAN+rVV10": -56.2, "rev-vdW-DF2": -55.9, "PBE0-D3(BJ)": -57.4, "r²SCAN": -62.0}, "200 °C": {"r²SCAN+rVV10": -41.2, "rev-vdW-DF2": -41.0, "PBE0-D3(BJ)": -41.9, "r²SCAN": -44.8}, "400 °C": {"r²SCAN+rVV10": -33.6, "rev-vdW-DF2": -33.5, "PBE0-D3(BJ)": -34.0, "r²SCAN": -36.1}, "900 °C": {"r²SCAN+rVV10": -25.7, "rev-vdW-DF2": -25.7, "PBE0-D3(BJ)": -26.0, "r²SCAN": -27.1}}, "r²SCAN+rVV10's_in_each_cell": {"25 °C": [-56.2, -53.8, -57.8, -56.5, -53.1], "200 °C": [-41.2, -39.8, -42.3, -41.3, -39.1], "400 °C": [-33.6, -32.7, -34.3, -33.6, -31.9], "900 °C": [-25.7, -25.4, -26.2, -25.7, -24.6]}}, "by_cell": {"cell 1": {"search": "The potential tried 71 windows and relaxed 110 hops among 65 sites, in 76,358 force calls. The path repeats after 11.7 Å. DFT was run at 2 of its 12 tops, and at 7 of rival paths.", "highest_top": {"energy_above_the_free_gas_eV": {"r²SCAN+rVV10": 2.34, "rev-vdW-DF2": 2.33, "PBE0-D3(BJ)": 2.51, "r²SCAN": 2.7}, "r²SCAN+rVV10": {"it_is": "a converged saddle", "zero-point_energy_above_the_free_gas's_eV": 0.06, "gas's_wavenumbers_per_cm": [250, 270, 290, 350, 2370], "gas's_bonds_Å": [1.121], "nearest_contacts_Å": "N···O 2.40, N···O 2.49, N···O 2.53, N···O 2.54, N···La 2.66, N···Si 2.75", "gas's_Bader_charge": -0.12, "from_its_centre_to_the_untouched_film's_nearest_atom_Å": 0.95, "film's_largest_move_Å": "O 1.53", "film's_strain_energy_eV": 1.3, "film's_bonds_changed": {"broken": {"La–O": 3}, "made": {"La–O": 3, "Si–O": 1}}, "gas's_atoms_from_its_centre_Å": "N -0.49 0.24 -0.13; N 0.49 -0.24 0.13", "film's_atoms_within_4_Å_of_that_centre": "O 0.36 2.35 0.66; O 0.56 -1.34 -2.10; O 0.41 0.37 2.60; O -2.08 -1.25 1.16; La -0.69 -2.57 -0.42; Si -0.15 1.81 2.10; La 1.34 2.00 -1.60; O 0.35 -2.49 2.01; O -1.76 1.79 2.02; O -1.01 2.28 -2.22; O -2.29 -0.12 -2.44; O 3.12 0.50 -1.22; La -1.29 -1.09 3.45; La 2.31 -0.94 2.93; Si -2.21 1.44 -2.89; La -1.78 3.51 0.04"}}, "barrier_to_diffusion_eV": {"r²SCAN+rVV10": 1.84, "rev-vdW-DF2": 1.67, "PBE0-D3(BJ)": 1.95, "r²SCAN": 1.86}, "the_step_across_that_top_in_r²SCAN+rVV10": {"gas's_move_Å": 5.9, "film's_largest_move_Å": 0.3, "smallest_ring_found_that_the_gas_passes_through": "La₄SiO₅", "top_above_the_minima_on_its_two_sides,_at_the_relaxations'_settings_eV": [1.1, 1.57]}}, "cell 2": {"search": "The potential tried 71 windows and relaxed 101 hops among 58 sites, in 62,868 force calls. The path repeats after 11.1 Å. DFT was run at 1 of its 4 tops, and at 1 of rival paths.", "highest_top": {"energy_above_the_free_gas_eV": {"r²SCAN+rVV10": 2.18, "rev-vdW-DF2": 2.22, "PBE0-D3(BJ)": 2.34, "r²SCAN": 2.52}, "r²SCAN+rVV10": {"it_is": "the highest of a few structures that were relaxed across the path, as no saddle converged near the proposed one", "zero-point_energy_above_the_free_gas's_eV": 0.07, "gas's_wavenumbers_per_cm": [300, 340, 360, 370, 2350], "gas's_bonds_Å": [1.123], "nearest_contacts_Å": "N···O 2.39, N···O 2.44, N···O 2.46, N···O 2.50, N···Si 2.59, N···O 2.59", "gas's_Bader_charge": -0.15, "from_its_centre_to_the_untouched_film's_nearest_atom_Å": 1.9, "film's_largest_move_Å": "O 0.88", "film's_strain_energy_eV": 0.86, "part_of_that_which_stays_once_the_film_is_relaxed_without_the_gas_eV": 0.03, "film's_bonds_changed": {"broken": {"La–O": 3}, "made": {"La–O": 4}}, "gas's_atoms_from_its_centre_Å": "N -0.18 0.36 0.39; N 0.18 -0.36 -0.39", "film's_atoms_within_4_Å_of_that_centre": "O 0.61 -2.09 1.21; O -2.33 1.12 -0.47; O -2.11 -1.28 0.91; O 1.99 0.91 -1.47; Si -0.81 -1.65 1.88; O 2.03 1.29 1.10; La -0.77 1.26 -2.31; Si 1.83 2.07 -0.35; O 0.42 2.79 -0.49; O -1.70 -1.17 -2.24; Si -3.05 -0.06 0.33; La 2.87 -1.10 0.38; O -0.70 -0.53 3.03; La 0.29 -2.32 -2.81; O 2.14 -2.81 -1.24; O 0.43 -0.21 -3.93"}}, "barrier_to_diffusion_eV": {"r²SCAN+rVV10": 1.94, "rev-vdW-DF2": 1.9, "PBE0-D3(BJ)": 1.9, "r²SCAN": 1.91}}, "cell 3": {"search": "The potential tried 73 windows and relaxed 100 hops among 60 sites, in 74,461 force calls. The path repeats after 11.8 Å. DFT was run at 2 of its 5 tops, and at 14 of rival paths.", "highest_top": {"energy_above_the_free_gas_eV": {"r²SCAN+rVV10": 2.43, "rev-vdW-DF2": 2.5, "PBE0-D3(BJ)": 2.54, "r²SCAN": 2.77}, "r²SCAN+rVV10": {"it_is": "the highest of a few structures that were relaxed across the path, as no saddle converged near the proposed one", "zero-point_energy_above_the_free_gas's_eV": 0.07, "gas's_wavenumbers_per_cm": [240, 280, 310, 360, 2450], "gas's_bonds_Å": [1.114], "nearest_contacts_Å": "N···O 2.43, N···O 2.48, N···O 2.49, N···O 2.50, N···O 2.65, N···La 2.68", "gas's_Bader_charge": -0.11, "from_its_centre_to_the_untouched_film's_nearest_atom_Å": 1.74, "film's_largest_move_Å": "O 1.30", "film's_strain_energy_eV": 1.39, "film's_bonds_changed": {"broken": {"La–O": 1}}, "gas's_atoms_from_its_centre_Å": "N -0.43 0.33 0.15; N 0.43 -0.33 -0.15", "film's_atoms_within_4_Å_of_that_centre": "O 0.48 0.50 2.40; O -1.66 -1.76 -0.91; O 0.92 2.37 0.50; O 1.11 1.07 -2.11; O -1.49 -1.19 1.81; La -0.99 0.36 -2.59; Si -1.60 -2.35 0.63; Si -0.49 -0.64 2.96; O -1.26 2.50 -1.28; Si 1.00 2.01 2.11; La 1.51 -2.68 -0.84; O 3.22 0.13 -0.52; Si -0.18 3.29 -0.40; Si 2.66 0.75 -1.95; O -0.30 -3.33 0.74; O 2.35 -2.21 1.24; O 0.55 -1.84 3.40"}}, "barrier_to_diffusion_eV": {"r²SCAN+rVV10": 2.67, "rev-vdW-DF2": 2.63, "PBE0-D3(BJ)": 2.7, "r²SCAN": 2.68}}, "cell 4": {"search": "The potential tried 73 windows and relaxed 67 hops among 53 sites, in 50,264 force calls. The path repeats after 11.6 Å. DFT was run at 1 of its 6 tops, and at 0 of rival paths.", "highest_top": {"energy_above_the_free_gas_eV": {"r²SCAN+rVV10": 2.37, "rev-vdW-DF2": 2.49, "PBE0-D3(BJ)": 2.43, "r²SCAN": 2.7}, "r²SCAN+rVV10": {"it_is": "a converged saddle", "zero-point_energy_above_the_free_gas's_eV": 0.06, "gas's_wavenumbers_per_cm": [150, 230, 340, 380, 2360], "gas's_bonds_Å": [1.122], "nearest_contacts_Å": "N···O 2.47, N···O 2.57, N···O 2.58, N···Si 2.62, N···O 2.64, N···O 2.67", "gas's_Bader_charge": -0.11, "from_its_centre_to_the_untouched_film's_nearest_atom_Å": 0.7, "film's_largest_move_Å": "O 2.22", "film's_strain_energy_eV": 1.41, "part_of_that_which_stays_once_the_film_is_relaxed_without_the_gas_eV": 0.12, "film's_bonds_changed": {"broken": {"La–O": 8}, "made": {"La–O": 4}}, "gas's_atoms_from_its_centre_Å": "N -0.47 -0.28 -0.11; N 0.47 0.28 0.11", "film's_atoms_within_4_Å_of_that_centre": "Si 0.31 -1.49 2.08; O -0.62 -0.23 2.55; O 0.03 -2.50 0.86; La 0.52 0.42 -2.58; O -2.03 1.38 1.05; O -1.58 1.56 -1.64; O 1.83 -0.94 1.93; O 1.36 -1.94 -1.64; Si -1.80 2.29 -0.23; O -0.43 3.17 0.06; O 1.79 2.33 -1.29; La 3.05 -1.15 0.00; Si -1.82 0.87 2.59; O -1.43 -1.22 -3.28; Si 0.89 3.60 -0.86"}}, "barrier_to_diffusion_eV": {"r²SCAN+rVV10": 2.28, "rev-vdW-DF2": 2.28, "PBE0-D3(BJ)": 2.29, "r²SCAN": 2.26}, "the_step_across_that_top_in_r²SCAN+rVV10": {"gas's_move_Å": 5.3, "film's_largest_move_Å": 0.3, "smallest_ring_found_that_the_gas_passes_through": "La₂Si₃O₅", "top_above_the_minima_on_its_two_sides,_at_the_relaxations'_settings_eV": [1.65, 2.29]}}, "cell 5": {"search": "The potential tried 71 windows and relaxed 125 hops among 78 sites, in 67,343 force calls. The path repeats after 16.4 Å. DFT was run at 8 of its 12 tops, and at 2 of rival paths.", "highest_top": {"energy_above_the_free_gas_eV": {"r²SCAN+rVV10": 2.19, "rev-vdW-DF2": 2.32, "PBE0-D3(BJ)": 2.16, "r²SCAN": 2.52}, "r²SCAN+rVV10": {"it_is": "a structure that was relaxed across the path, where the energy was still rising", "zero-point_energy_above_the_free_gas's_eV": 0.06, "gas's_wavenumbers_per_cm": [190, 200, 290, 360, 2390], "gas's_bonds_Å": [1.119], "nearest_contacts_Å": "N···O 2.44, N···O 2.60, N···O 2.68, N···La 2.69, N···O 2.71, N···La 2.77", "gas's_Bader_charge": -0.11, "from_its_centre_to_the_untouched_film's_nearest_atom_Å": 1.68, "film's_largest_move_Å": "O 1.66", "film's_strain_energy_eV": 1.59, "film's_bonds_changed": {"broken": {"La–O": 10}, "made": {"La–O": 9}}, "gas's_atoms_from_its_centre_Å": "N -0.53 -0.18 0.02; N 0.53 0.18 -0.02", "film's_atoms_within_4_Å_of_that_centre": "O 1.70 -1.82 0.75; O -0.99 1.88 1.73; La -0.20 -0.44 -2.71; O -0.81 -0.68 2.64; O 0.90 1.85 -1.98; La 1.55 -0.10 2.45; O -2.03 1.49 -1.66; Si -1.75 0.63 2.42; O -0.72 -2.52 -1.60; La -0.65 3.03 -0.47; O 1.91 -1.60 -2.20; O 1.86 2.32 2.06; O -3.02 -2.00 -0.17; O -3.19 0.29 1.70; Si -2.32 -2.51 -1.52; O 3.65 -0.11 1.24; La -3.80 0.34 -0.80; O -2.73 -1.23 -2.54; Si 2.15 1.58 -2.92"}}, "barrier_to_diffusion_eV": {"r²SCAN+rVV10": 1.84, "rev-vdW-DF2": 1.84, "PBE0-D3(BJ)": 1.9, "r²SCAN": 1.84}}}, "notes_on_the_results": {"doubts": ["The search in cell 1 stopped at its limit, so a lower path is more likely to have been missed there.", "The relaxations from the two sides of cell 2's highest top ended in about the same place, so DFT hasn't shown what it joins.", "The search in cell 2 stopped at its limit, so a lower path is more likely to have been missed there.", "The relaxations from the two sides of cell 3's highest top ended in about the same place, so DFT hasn't shown what it joins.", "In cell 3, r²SCAN+rVV10 failed at 1 of the proposed tops, which the path then had to avoid, so it may be too high.", "The search in cell 3 stopped at its limit, so a lower path is more likely to have been missed there.", "In cell 4, 1 of r²SCAN+rVV10's relaxations to a site didn't converge, so a lower site may have been missed.", "The relaxations from the two sides of cell 5's highest top ended in about the same place, so DFT hasn't shown what it joins.", "At cell 5's highest top, no saddle was accepted, and the energy was still rising along the proposed direction, so that value could be too low or too high.", "In cell 5, r²SCAN+rVV10 confirmed no saddle at 2 of the path's tops, and slid well aside and below the proposal there, so the value may be too low."]}, "run_times": ["r²SCAN+rVV10 relaxation and vibrations of the free gas, in VASP (2 atoms): 443 s on 16 vCPUs (Intel Xeon).", "single points in r²SCAN+rVV10, then rev-vdW-DF2, then r²SCAN, then PBE0-D3(BJ), in VASP, 16 runs (2 to 112 atoms): 156 to 8,521 s each on 16 vCPUs (AMD EPYC, Intel Xeon).", "r²SCAN+rVV10 relaxation of the film alone, in VASP, 13 runs (110 atoms): 386 to 3,900 s each on 16 vCPUs (AMD EPYC, Intel Xeon).", "the search for sites and paths with the learned potential PET-MAD-S 1.6, 5 runs (112 atoms): 5,264 to 10,825 s each on 16 vCPUs (AMD EPYC, Intel Xeon).", "r²SCAN+rVV10 relaxation of the gas at a site, in VASP, 11 runs (112 atoms): 488 to 5,549 s each on 16 vCPUs (AMD EPYC, Intel Xeon).", "r²SCAN+rVV10 search for the saddle at a top, in VASP, 37 runs (112 atoms): 1,165 to 14,008 s each on 16 vCPUs (AMD EPYC, Intel Xeon).", "r²SCAN+rVV10 relaxations from both sides of the highest top, in VASP, 5 runs (112 atoms): 3,415 to 11,801 s each on 16 vCPUs (AMD EPYC, Intel Xeon).", "single points in r²SCAN+rVV10, in VASP, 10 runs (110 atoms): 592 to 2,949 s each on 16 vCPUs (AMD EPYC, Intel Xeon).", "r²SCAN+rVV10 vibrations of the gas in the held film, in VASP, 10 runs (112 atoms): 1,235 to 2,303 s each on 16 vCPUs (AMD EPYC, Intel Xeon).", "a search for the saddle at a top, in VASP, with no result as it passed its time limit: 28,804 s on 16 vCPUs (AMD EPYC).", "r²SCAN+rVV10 search for the saddle at a top, in VASP (112 atoms): 2,902 s on 32 vCPUs (AMD EPYC)."]}